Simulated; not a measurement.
{"formula": "Yb3Pd", "space_group": "Pnma", "property": "orbital make-up of the electronic states", "method": {"name": "r²SCAN, with Löwdin's projections of the states", "program": "our DFT code", "known_error": "In our tests on 61 crystals, our DFT code and VASP agreed within 0.05 eV on a centre and 1 point on a share nine times in ten, but another choice of orbitals often changes a share by 10 to 60% of itself, and typically moves a centre by 0.1 eV, or by 0.3 for an early metal's d and 0.7 for a metal's p."}, "notes": ["Our DFT code projects the states on free atoms' orbitals, made orthogonal by Löwdin's method, and our own script averages over energy, so counts and shares are approximate.", "A shell's centre is the mean energy of the middle 80% of its filled states, over all its element's atoms, and its marks are the means around their 10% and 90% points. Its count includes its share of the bonds, so a formally empty shell has one too.", "Energies are from the Fermi level, and states are counted down to −12 eV, or −17 for Yb 5d. A shell may have gaps between its marks, so its centre is a mean and needn't be a level. Weight in a distant band can pull a mark far out, and the centre too.", "Densities of states are of both spins, and are converged to about 5%, except beside narrow peaks and in dips. Those at the Fermi level are averaged over about 0.1 eV, so beside a steep edge they take in its tail.", "The rest of the states lies in shells that aren't named, such as most elements' outer s, or in no orbital, as between the atoms. Most metals' empty p shells aren't projected on, so their neighbours' counts and shares take in part of that weight.", "The d shell of Yb is wide enough to take in part of the neighbours' states, so its weight in the filled states and at the Fermi level can be too high.", "These states are calculated without spin–orbit coupling, which would split Yb 4f.", "The remaining notes are on the crystal's structure and ground state.", "r²SCAN binds trivalent Yb too weakly, by about 0.6 eV for each Yb atom beyond its usual error, and divalent YbCl₂ by 0.4, in our tests against measurement. It also puts Yb's filled 4f levels too high, which narrows the gap of a compound of divalent Yb or closes it."], "caution": "The crystal's structure or ground state is in some doubt; see the notes after the results.", "structure": {"cell": {"a": 7.525, "b": 9.383, "c": 6.346}, "sites": [["Yb", "4c", 0.0349, 0.25, 0.1334], ["Yb", "8d", 0.1757, 0.0616, 0.6583], ["Pd", "4c", 0.3799, 0.25, 0.9462]], "relaxed_in": "r²SCAN", "starting_structure": "a calculated one from the Materials Project"}, "values": {"filled_shells": {"Yb 5d": {"electrons_per_atom": 1.5, "centre_eV": -1.79, "lower_mark_eV": -3.8, "upper_mark_eV": -0.3}, "Yb 4f": {"electrons_per_atom": 13.8, "centre_eV": -0.29, "lower_mark_eV": -0.4, "upper_mark_eV": -0.2}, "Pd 4d": {"electrons_per_atom": 9.3, "centre_eV": -3.47, "lower_mark_eV": -3.7, "upper_mark_eV": -3.1}}, "states_at_the_fermi_level_per_eV_per_atom": 0.89, "mean_states_per_eV_per_atom_in_ranges_from_the_fermi_level": {"−1.5 to 0 eV": 7.36, "−0.3 to 0 eV": 19.03, "0 to 0.3 eV": 0.74, "0 to 1.5 eV": 1.03}, "shares_at_the_fermi_level_percent": {"Yb 4f": 56, "Yb 5d": 34, "Pd 4d": 3, "the rest": 8}, "states_at_the_fermi_level_per_eV_per_atom_of_its_element": {"Yb 5d": 0.4, "Yb 4f": 0.66, "Pd 4d": 0.098}}, "ground_state": {"method": "r²SCAN", "program": "our DFT code", "energy_above_hull_meV_per_atom": 0, "magnetic_order": "none"}, "notes_on_the_results": {"notes": ["Within 1.5 eV of the Fermi level the density of states, per eV and atom and averaged over about 0.1 eV, is highest (44.62) at −0.30 eV. It stays above half of that from −0.42 to −0.18 eV. Within 1.5 eV of the Fermi level it is lowest (0.40) at −1.15 eV.", "The remaining notes are on the crystal's structure and ground state.", "Spin–orbit coupling takes the ground state's density of states at the Fermi level from 0.89 to 5.93 per eV per atom. So large a change may come from a sharp peak, and is then unreliable."]}, "run_times": {"this_property": ["Our DFT code, r²SCAN single point with density of states (16 atoms, 120 k-points, 693-point k-mesh for the density of states): 88 s on 16 vCPUs (AMD EPYC)."]}}